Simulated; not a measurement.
{"formula": "Ca4MgRu", "space_group": "C2/c", "property": "altermagnetism and spin splitting", "method": {"name": "r²SCAN", "program": "dft", "known_error": "Its classing of a given order agreed with a second analysis for all 137 antiferromagnets in our tests, so it is as sure as the calculated order and structure."}, "notes": ["The remaining notes are on the crystal's structure and ground state.", "r²SCAN can give a metal moments that are too large, or that the real one lacks, and can choose the wrong order."], "caution": "The crystal's structure or ground state is in some doubt; see the notes after the results.", "values": {"is_altermagnet": false, "largest_spin_moment_within_a_sphere_μB": 0.87}, "structure": {"cell": {"a": 9.413, "b": 13.952, "c": 6.042, "beta": 108.76}, "sites": [["Ca", "8f", 0.1064, 0.1666, 0.0566], ["Ca", "8f", 0.2231, 0.423, 0.3645], ["Mg", "4e", 0, 0.6228, 0.25], ["Ru", "4e", 0, 0.0007, 0.25]], "relaxed_in": "r²SCAN", "starting_structure": "a calculated one from the Alexandria database"}, "ground_state": {"method": "r²SCAN", "program": "dft", "energy_above_hull_meV_per_atom": 79, "magnetic_order": "antiferromagnetic"}, "notes_on_the_results": {"notes": ["In the calculated order, spins are parallel out to 6.04 Å, and opposed in all of the Ru–Ru pairs at 8.40 Å and in all at 8.42 Å. The real crystal's pattern can be another.", "It isn't an altermagnet, since a translation takes one spin's atoms to the other's, which makes the two spins' bands the same at every k-point. None of the orders that were searched is one.", "The remaining notes are on the crystal's structure and ground state.", "The ground state leaves out spin–orbit coupling, which is strong on Ru, and can change or remove the moments, and with them the order and any gap."]}}